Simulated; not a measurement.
{"formula": "CaPtN", "space_group": "P4_2/mmc", "property": "relaxed structure and formation energy", "method": {"name": "r²SCAN", "program": "our DFT code", "known_error": "On compounds other than oxides and halides in our tests, it missed measured formation enthalpies by 0.06 eV per atom and volumes by 1.6% on average. Its competing phases and elements may have used one too. Put on one zero, their energies agreed within 0.13 meV per atom in nine of ten, but about one magnetic run in fifty ended in another state."}, "notes": ["A learned potential took the relaxation's first steps, and DFT finished it. No distortion of lower symmetry was looked for, except any that an order of spins or orbitals brings, so the crystal may be unstable against one.", "The values with spin–orbit coupling rest on a further run, with no atom moved. All the others leave it out. In our tests on six compounds, our DFT code and VASP differed by 0.01 eV per atom on average in the coupling's effect on the formation energy.", "The hull is built from a list of measured and predicted phases of these elements, in the same method. Most of those were relaxed by a learned potential and then loosely by DFT, which in a few left the potential's cell as it was.", "In our tests the cohesive energies of 22 transition metals missed by 0.4 eV per atom on average, and a compound carries its elements' errors in proportion.", "The states at the Fermi level are averaged over about 0.1 eV.", "The formation energy is relative to fcc Ca, fcc Pt and N₂ molecules.", "Our list of phases has no other structure of this formula, so none was compared."], "values": {"formation_energy_eV_per_atom": -0.843, "energy_above_hull_meV_per_atom": 0, "cohesive_energy_eV_per_atom": 5.03, "band_gap_eV": 0.0, "states_at_fermi_level_per_eV_per_atom": 0.29, "unenhanced_sommerfeld_coefficient_mJ_per_K2_per_mol_of_atoms": 0.69, "density_g_per_cm3": 8.21, "volume_Å3_per_atom": 16.81, "magnetic_order": "none", "formation_energy_with_spin_orbit_eV_per_atom": -0.828, "band_gap_with_spin_orbit_eV": 0.0, "states_at_fermi_level_with_spin_orbit_per_eV_per_atom": 0.3, "dimensions_of_bonding": 3, "is_polar": false, "nearest_neighbours_Å": {"Pt–N": 1.89, "Ca–N": 2.58}, "neighbours": {"Ca": "4 N at 2.58 Å and 8 Pt at 3.20 Å [CaN₄ tetrahedron, angles 94 to 118°]", "Pt": "2 N at 1.89 Å (180° apart) and 8 Ca at 3.20 Å", "N": "2 Pt at 1.89 Å (180° apart) and 4 Ca at 2.58 Å [NPt₂Ca₄ octahedron, angles 86 to 94°]"}, "shortest_distances_of_other_pairs_Å": {"Ca–Ca": 3.52, "Pt–Pt": 3.52}, "lowest_mixture_of_other_formulas": [{"formula": "CaN2", "space_group": "I4/mmm", "share_of_atoms": 0.5, "formation_energy_eV_per_atom": -0.648, "structure_is_from": "the Materials Project"}, {"formula": "CaPt2", "space_group": "Fd-3m", "share_of_atoms": 0.5, "formation_energy_eV_per_atom": -1.024, "structure_is_from": "the Materials Project"}], "energy_above_that_mixture_meV_per_atom": -7}, "structure": {"cell": {"a": 3.783, "c": 7.047}, "sites": [["Ca", "2e", 0, 0, 0.25], ["Pt", "2b", 0.5, 0.5, 0], ["N", "2c", 0, 0.5, 0]], "relaxed_in": "r²SCAN", "before_relaxation": {"source": "a calculated one from the Alexandria database", "space_group": "P4_2/mmc", "cell": {"a": 3.811, "c": 7.111}, "sites": [["Ca", "2e", 0, 0, 0.25], ["Pt", "2b", 0.5, 0.5, 0], ["N", "2c", 0, 0.5, 0]]}}, "notes_on_the_results": {"notes": ["Through its 4 N, Ca shares edges with 2 Ca, and corners with 8 Ca (Ca–N–Ca 94 to 180°). That count leaves out Pt.", "The relaxed crystal is itself among the listed phases, one built by analogy with a form of CaNiN.", "No lower state came from starting with parallel spins."]}, "run_times": {"relaxation_and_ground_state": ["The learned potential PET-MAD, first guess at the structure, which DFT may not use (6 atoms): 11 s on 4 vCPUs (Intel Xeon).", "Our DFT code, r²SCAN single point, 5 runs (6 atoms): from 5 s (300 k-points, light settings) to 11 s (810 k-points) on 4 vCPUs (AMD EPYC), summing to 38 s.", "Our DFT code, r²SCAN relaxation (6 atoms, 384 k-points, 5 steps): 12 s on 4 vCPUs (AMD EPYC).", "Our DFT code, r²SCAN relaxation (6 atoms, 810 k-points, 4 steps): 7 s on 16 vCPUs (AMD EPYC).", "Our DFT code, r²SCAN single point with band energies (6 atoms, 432 k-points, bands at 205 k-points): 15 s on 4 vCPUs (AMD EPYC).", "Our DFT code, r²SCAN single point with density of states (6 atoms, 216 k-points, 1,728-point k-mesh for the density of states): 14 s on 4 vCPUs (AMD EPYC).", "Our DFT code, r²SCAN+SOC single point with density of states (6 atoms, 216 k-points, 1,728-point k-mesh for the density of states): 13 s on 16 vCPUs (AMD EPYC).", "Together these used 11 vCPU-minutes."]}}